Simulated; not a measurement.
{"series": "On surfaces of HfF₄, a metal atom takes 2 CH₃ in exchange for the surface's halide", "what_changes": "the face or the site", "about": "These values are gathered from the members' own records, and the series may have further members that aren't given here. A pair of members is compared in the methods that have both. The methods disagree on it if two put it in opposite orders, each by more than any stated margin, and it's otherwise too close to tell if one is within that margin. Signs are counted likewise. A percentage is null where the mean size is within the margin. Agreement between methods doesn't show that they're right.", "quantities": [{"quantity": "the energy to take up the last ligand from its acid, in eV", "methods_and_checks": ["A model of a step in thermal atomic layer etching. Materials and reagents are varied systematically, so this pair needn't be a known or workable etch. Each value is the energy of its equation's right side less the left, so a large positive one is a very unfavourable step. What isn't in square brackets is a gas. Each gas is the one written molecule, though some would condense or form dimers, as those of Al and Ga do strongly. Plane-wave PAW DFT, with no zero-point terms. Learned potentials proposed the structures, r²SCAN+rVV10 converged them, and any other method is a single point on those. RPBE has no dispersion term, so can put a state that dispersion binds, as it does a large adsorbed molecule, far too high. This sort missed our check against the temperatures at which chlorosilanes and TiCl₄ begin to etch fluoride powders, which tests only an order. Over 17 cases, the energy of an atom's whole removal from one flat face in r²SCAN+rVV10 put 28 of 38 like pairs (74%) in the measured order, where the mark was 75% and chance gives 50%. Those cases rest on seven slabs, and no other ligand or sort of surface was tested. With two or more ligands on the atom, one search alone can miss a far lower form. "], "members": [{"member": "HfF₄(-111)", "note": "[Hf with 1 CH₃] + CH₄ → [Hf with 2 CH₃] + HF. With 2 CH₃, a form with a ligand on a neighbouring atom may lie lower. This slab ends otherwise than ZrF₄'s of the same face, with two terminal F on the site for one, so their difference isn't the element's.", "r²SCAN+rVV10": 2.49, "HSE06-D3(BJ)": 2.33, "rev-vdW-DF2": 2.43, "RPBE": 2.48, "ωB97M-V": 2.39}, {"member": "HfF₄(100)", "note": "[Hf with 1 CH₃] + CH₄ → [Hf with 2 CH₃] + HF. With 2 CH₃, a form with a ligand on a neighbouring atom may lie lower.", "r²SCAN+rVV10": 2.63, "HSE06-D3(BJ)": 2.48, "rev-vdW-DF2": 2.55, "RPBE": 2.7, "ωB97M-V": 2.52}, {"member": "HfF₄(100) with one added HfF₄ unit", "note": "[Hf with 1 CH₃] + CH₄ → [Hf with 2 CH₃] + HF. It starts from a rebuilt surface, 0.09 eV below the prepared one in r²SCAN+rVV10, in which the Hf atom has 6 F as neighbours. HSE06-D3(BJ), rev-vdW-DF2 and above all RPBE put the prepared surface below the rebuilt one, which shifts their values wherever only one side is rebuilt. With 2 CH₃, a form with a ligand on a neighbouring atom may lie lower.", "r²SCAN+rVV10": 2.46, "HSE06-D3(BJ)": 2.46, "rev-vdW-DF2": 2.53, "RPBE": 3.01, "ωB97M-V": 2.37}, {"member": "amorphous HfF₄", "note": "[Hf with 1 CH₃] + CH₄ → [Hf with 2 CH₃] + HF. With 2 CH₃, a form with a ligand on a neighbouring atom may lie lower. Its own record lists a doubt.", "r²SCAN+rVV10": 2.47, "HSE06-D3(BJ)": 2.25, "rev-vdW-DF2": 2.33, "RPBE": 2.26, "ωB97M-V": 2.4}], "agreement": {"margin": 0.03, "all methods but RPBE": {"on_each_member's_sign": {"agree": 4, "disagree": 0}, "on_each_pair's_order": {"agree": 2, "disagree": 0, "too_close_to_tell": 4}}, "all methods": {"on_each_member's_sign": {"agree": 4, "disagree": 0}, "on_each_pair's_order": {"agree": 2, "disagree": 1, "too_close_to_tell": 3}}, "HSE06-D3(BJ) against r²SCAN+rVV10": {"on_each_member's_sign": {"agree": 4, "disagree": 0}, "on_each_pair's_order": {"agree": 2, "disagree": 0, "too_close_to_tell": 4}, "mean_difference": -0.133, "mean_absolute_difference_as_percent_of_the_mean_size": 5.3, "mean_absolute_difference_in_changes_between_members_as_percent_of_their_mean_size": 126.4}, "rev-vdW-DF2 against r²SCAN+rVV10": {"on_each_member's_sign": {"agree": 4, "disagree": 0}, "on_each_pair's_order": {"agree": 2, "disagree": 0, "too_close_to_tell": 4}, "mean_difference": -0.0525, "mean_absolute_difference_as_percent_of_the_mean_size": 3.5, "mean_absolute_difference_in_changes_between_members_as_percent_of_their_mean_size": 122.6}, "ωB97M-V against r²SCAN+rVV10": {"on_each_member's_sign": {"agree": 4, "disagree": 0}, "on_each_pair's_order": {"agree": 3, "disagree": 0, "too_close_to_tell": 3}, "mean_difference": -0.0925, "mean_absolute_difference_as_percent_of_the_mean_size": 3.7, "mean_absolute_difference_in_changes_between_members_as_percent_of_their_mean_size": 24.5}, "RPBE against r²SCAN+rVV10": {"on_each_member's_sign": {"agree": 4, "disagree": 0}, "on_each_pair's_order": {"agree": 2, "disagree": 1, "too_close_to_tell": 3}, "mean_difference": 0.1, "mean_absolute_difference_as_percent_of_the_mean_size": 8.4, "mean_absolute_difference_in_changes_between_members_as_percent_of_their_mean_size": 445.3}}}, {"quantity": "the energy for the atom to leave with its ligands, in eV", "methods_and_checks": ["A model of a step in thermal atomic layer etching. Materials and reagents are varied systematically, so this pair needn't be a known or workable etch. Each value is the energy of its equation's right side less the left, so a large positive one is a very unfavourable step. What isn't in square brackets is a gas. Each gas is the one written molecule, though some would condense or form dimers, as those of Al and Ga do strongly. Plane-wave PAW DFT, with no zero-point terms. Learned potentials proposed the structures, r²SCAN+rVV10 converged them, and any other method is a single point on those. RPBE has no dispersion term, so can put a state that dispersion binds, as it does a large adsorbed molecule, far too high. This sort missed our check against the temperatures at which chlorosilanes and TiCl₄ begin to etch fluoride powders, which tests only an order. Over 17 cases, the energy of an atom's whole removal from one flat face in r²SCAN+rVV10 put 28 of 38 like pairs (74%) in the measured order, where the mark was 75% and chance gives 50%. Those cases rest on seven slabs, and no other ligand or sort of surface was tested. With two or more ligands on the atom, one search alone can miss a far lower form. "], "members": [{"member": "HfF₄(-111)", "note": "[Hf with 2 CH₃] → [vacancy] + HfF₂(CH₃)₂. With 2 CH₃, a form with a ligand on a neighbouring atom may lie lower. This slab ends otherwise than ZrF₄'s of the same face, with two terminal F on the site for one, so their difference isn't the element's.", "r²SCAN+rVV10": 2.75, "HSE06-D3(BJ)": 2.64, "rev-vdW-DF2": 2.13, "RPBE": 0.84, "ωB97M-V": 2.79}, {"member": "HfF₄(100)", "note": "[Hf with 2 CH₃] → [vacancy] + HfF₂(CH₃)₂. With 2 CH₃, a form with a ligand on a neighbouring atom may lie lower.", "r²SCAN+rVV10": 3.37, "HSE06-D3(BJ)": 3.0, "rev-vdW-DF2": 2.41, "RPBE": 0.27, "ωB97M-V": 3.47}, {"member": "HfF₄(100) with one added HfF₄ unit", "note": "[Hf with 2 CH₃] → [vacancy] + HfF₂(CH₃)₂. It starts from a rebuilt surface, 0.09 eV below the prepared one in r²SCAN+rVV10, in which the Hf atom has 6 F as neighbours. HSE06-D3(BJ), rev-vdW-DF2 and above all RPBE put the prepared surface below the rebuilt one, which shifts their values wherever only one side is rebuilt. With 2 CH₃, a form with a ligand on a neighbouring atom may lie lower.", "r²SCAN+rVV10": 1.98, "HSE06-D3(BJ)": 1.46, "rev-vdW-DF2": 1.11, "RPBE": -0.94, "ωB97M-V": 2.05}, {"member": "amorphous HfF₄", "note": "[Hf with 2 CH₃] → [vacancy] + HfF₂(CH₃)₂. With 2 CH₃, a form with a ligand on a neighbouring atom may lie lower. Its own record lists a doubt.", "r²SCAN+rVV10": 2.86, "HSE06-D3(BJ)": 2.7, "rev-vdW-DF2": 2.17, "ωB97M-V": 2.94}]}, {"quantity": "the energy of the whole removal from this site, in eV", "methods_and_checks": ["A model of a step in thermal atomic layer etching. Materials and reagents are varied systematically, so this pair needn't be a known or workable etch. Each value is the energy of its equation's right side less the left, so a large positive one is a very unfavourable step. What isn't in square brackets is a gas. Each gas is the one written molecule, though some would condense or form dimers, as those of Al and Ga do strongly. Plane-wave PAW DFT, with no zero-point terms. Learned potentials proposed the structures, r²SCAN+rVV10 converged them, and any other method is a single point on those. RPBE has no dispersion term, so can put a state that dispersion binds, as it does a large adsorbed molecule, far too high. This sort missed our check against the temperatures at which chlorosilanes and TiCl₄ begin to etch fluoride powders, which tests only an order. Over 17 cases, the energy of an atom's whole removal from one flat face in r²SCAN+rVV10 put 28 of 38 like pairs (74%) in the measured order, where the mark was 75% and chance gives 50%. Those cases rest on seven slabs, and no other ligand or sort of surface was tested. With two or more ligands on the atom, one search alone can miss a far lower form. "], "members": [{"member": "HfF₄(-111)", "note": "[surface] + 2 CH₄ → [vacancy] + HfF₂(CH₃)₂ + 2 HF. This slab ends otherwise than ZrF₄'s of the same face, with two terminal F on the site for one, so their difference isn't the element's.", "r²SCAN+rVV10": 7.66, "HSE06-D3(BJ)": 7.24, "rev-vdW-DF2": 6.92, "RPBE": 5.71, "ωB97M-V": 7.51}, {"member": "HfF₄(100)", "note": "[surface] + 2 CH₄ → [vacancy] + HfF₂(CH₃)₂ + 2 HF.", "r²SCAN+rVV10": 8.35, "HSE06-D3(BJ)": 7.67, "rev-vdW-DF2": 7.26, "RPBE": 5.35, "ωB97M-V": 8.24}, {"member": "HfF₄(100) with one added HfF₄ unit", "note": "[surface] + 2 CH₄ → [vacancy] + HfF₂(CH₃)₂ + 2 HF. It starts from a rebuilt surface, 0.09 eV below the prepared one in r²SCAN+rVV10, in which the Hf atom has 6 F as neighbours. HSE06-D3(BJ), rev-vdW-DF2 and above all RPBE put the prepared surface below the rebuilt one, which shifts their values wherever only one side is rebuilt.", "r²SCAN+rVV10": 6.91, "HSE06-D3(BJ)": 6.05, "rev-vdW-DF2": 5.84, "ωB97M-V": 6.82}, {"member": "amorphous HfF₄", "note": "[surface] + 2 CH₄ → [vacancy] + HfF₂(CH₃)₂ + 2 HF. Its own record lists a doubt.", "r²SCAN+rVV10": 7.7, "HSE06-D3(BJ)": 7.17, "rev-vdW-DF2": 6.8, "RPBE": 5.26, "ωB97M-V": 7.61}]}, {"quantity": "the energy to take up the last ligand from another reagent, in eV", "methods_and_checks": ["A model of a step in thermal atomic layer etching. Materials and reagents are varied systematically, so this pair needn't be a known or workable etch. Each value is the energy of its equation's right side less the left, so a large positive one is a very unfavourable step. What isn't in square brackets is a gas. Each gas is the one written molecule, though some would condense or form dimers, as those of Al and Ga do strongly. Plane-wave PAW DFT, with no zero-point terms. Learned potentials proposed the structures, r²SCAN+rVV10 converged them, and any other method is a single point on those. RPBE has no dispersion term, so can put a state that dispersion binds, as it does a large adsorbed molecule, far too high. This sort missed our check against the temperatures at which chlorosilanes and TiCl₄ begin to etch fluoride powders, which tests only an order. Over 17 cases, the energy of an atom's whole removal from one flat face in r²SCAN+rVV10 put 28 of 38 like pairs (74%) in the measured order, where the mark was 75% and chance gives 50%. Those cases rest on seven slabs, and no other ligand or sort of surface was tested. With two or more ligands on the atom, one search alone can miss a far lower form. "], "members": [{"member": "HfF₄(-111)", "note": "[Hf with 1 CH₃] + Al(CH₃)₃ → [Hf with 2 CH₃] + AlF(CH₃)₂. With 2 CH₃, a form with a ligand on a neighbouring atom may lie lower. This slab ends otherwise than ZrF₄'s of the same face, with two terminal F on the site for one, so their difference isn't the element's.", "r²SCAN+rVV10": 0.32, "HSE06-D3(BJ)": 0.29, "rev-vdW-DF2": 0.32, "RPBE": 0.42, "ωB97M-V": 0.28}, {"member": "HfF₄(100)", "note": "[Hf with 1 CH₃] + Al(CH₃)₃ → [Hf with 2 CH₃] + AlF(CH₃)₂. With 2 CH₃, a form with a ligand on a neighbouring atom may lie lower.", "r²SCAN+rVV10": 0.46, "HSE06-D3(BJ)": 0.44, "rev-vdW-DF2": 0.45, "RPBE": 0.64, "ωB97M-V": 0.4}, {"member": "HfF₄(100) with one added HfF₄ unit", "note": "[Hf with 1 CH₃] + Al(CH₃)₃ → [Hf with 2 CH₃] + AlF(CH₃)₂. It starts from a rebuilt surface, 0.09 eV below the prepared one in r²SCAN+rVV10, in which the Hf atom has 6 F as neighbours. HSE06-D3(BJ), rev-vdW-DF2 and above all RPBE put the prepared surface below the rebuilt one, which shifts their values wherever only one side is rebuilt. With 2 CH₃, a form with a ligand on a neighbouring atom may lie lower.", "r²SCAN+rVV10": 0.29, "HSE06-D3(BJ)": 0.42, "rev-vdW-DF2": 0.43, "RPBE": 0.95, "ωB97M-V": 0.25}, {"member": "amorphous HfF₄", "note": "[Hf with 1 CH₃] + Al(CH₃)₃ → [Hf with 2 CH₃] + AlF(CH₃)₂. With 2 CH₃, a form with a ligand on a neighbouring atom may lie lower. Its own record lists a doubt.", "r²SCAN+rVV10": 0.3, "HSE06-D3(BJ)": 0.21, "rev-vdW-DF2": 0.22, "RPBE": 0.2, "ωB97M-V": 0.29}], "agreement": {"margin": 0.03, "all methods but RPBE": {"on_each_member's_sign": {"agree": 4, "disagree": 0}, "on_each_pair's_order": {"agree": 2, "disagree": 1, "too_close_to_tell": 3}}, "all methods": {"on_each_member's_sign": {"agree": 4, "disagree": 0}, "on_each_pair's_order": {"agree": 2, "disagree": 2, "too_close_to_tell": 2}}, "HSE06-D3(BJ) against r²SCAN+rVV10": {"on_each_member's_sign": {"agree": 4, "disagree": 0}, "on_each_pair's_order": {"agree": 2, "disagree": 0, "too_close_to_tell": 4}, "mean_difference": -0.0025, "mean_absolute_difference_as_percent_of_the_mean_size": 19.7, "mean_absolute_difference_in_changes_between_members_as_percent_of_their_mean_size": 126.4}, "rev-vdW-DF2 against r²SCAN+rVV10": {"on_each_member's_sign": {"agree": 4, "disagree": 0}, "on_each_pair's_order": {"agree": 2, "disagree": 0, "too_close_to_tell": 4}, "mean_difference": 0.0125, "mean_absolute_difference_as_percent_of_the_mean_size": 16.8, "mean_absolute_difference_in_changes_between_members_as_percent_of_their_mean_size": 126.4}, "ωB97M-V against r²SCAN+rVV10": {"on_each_member's_sign": {"agree": 4, "disagree": 0}, "on_each_pair's_order": {"agree": 3, "disagree": 0, "too_close_to_tell": 3}, "mean_difference": -0.0375, "mean_absolute_difference_as_percent_of_the_mean_size": 10.9, "mean_absolute_difference_in_changes_between_members_as_percent_of_their_mean_size": 28.3}, "RPBE against r²SCAN+rVV10": {"on_each_member's_sign": {"agree": 4, "disagree": 0}, "on_each_pair's_order": {"agree": 2, "disagree": 1, "too_close_to_tell": 3}, "mean_difference": 0.21, "mean_absolute_difference_as_percent_of_the_mean_size": 75.9, "mean_absolute_difference_in_changes_between_members_as_percent_of_their_mean_size": 445.3}}}, {"quantity": "the energy of the whole removal from this site by that reagent, in eV", "methods_and_checks": ["A model of a step in thermal atomic layer etching. Materials and reagents are varied systematically, so this pair needn't be a known or workable etch. Each value is the energy of its equation's right side less the left, so a large positive one is a very unfavourable step. What isn't in square brackets is a gas. Each gas is the one written molecule, though some would condense or form dimers, as those of Al and Ga do strongly. Plane-wave PAW DFT, with no zero-point terms. Learned potentials proposed the structures, r²SCAN+rVV10 converged them, and any other method is a single point on those. RPBE has no dispersion term, so can put a state that dispersion binds, as it does a large adsorbed molecule, far too high. This sort missed our check against the temperatures at which chlorosilanes and TiCl₄ begin to etch fluoride powders, which tests only an order. Over 17 cases, the energy of an atom's whole removal from one flat face in r²SCAN+rVV10 put 28 of 38 like pairs (74%) in the measured order, where the mark was 75% and chance gives 50%. Those cases rest on seven slabs, and no other ligand or sort of surface was tested. With two or more ligands on the atom, one search alone can miss a far lower form. "], "members": [{"member": "HfF₄(-111)", "note": "[surface] + 2 Al(CH₃)₃ → [vacancy] + HfF₂(CH₃)₂ + 2 AlF(CH₃)₂. This slab ends otherwise than ZrF₄'s of the same face, with two terminal F on the site for one, so their difference isn't the element's.", "r²SCAN+rVV10": 3.32, "HSE06-D3(BJ)": 3.16, "rev-vdW-DF2": 2.71, "RPBE": 1.59, "ωB97M-V": 3.28}, {"member": "HfF₄(100)", "note": "[surface] + 2 Al(CH₃)₃ → [vacancy] + HfF₂(CH₃)₂ + 2 AlF(CH₃)₂.", "r²SCAN+rVV10": 4.01, "HSE06-D3(BJ)": 3.6, "rev-vdW-DF2": 3.06, "RPBE": 1.23, "ωB97M-V": 4.01}, {"member": "HfF₄(100) with one added HfF₄ unit", "note": "[surface] + 2 Al(CH₃)₃ → [vacancy] + HfF₂(CH₃)₂ + 2 AlF(CH₃)₂. It starts from a rebuilt surface, 0.09 eV below the prepared one in r²SCAN+rVV10, in which the Hf atom has 6 F as neighbours. HSE06-D3(BJ), rev-vdW-DF2 and above all RPBE put the prepared surface below the rebuilt one, which shifts their values wherever only one side is rebuilt.", "r²SCAN+rVV10": 2.57, "HSE06-D3(BJ)": 1.98, "rev-vdW-DF2": 1.63, "ωB97M-V": 2.59}, {"member": "amorphous HfF₄", "note": "[surface] + 2 Al(CH₃)₃ → [vacancy] + HfF₂(CH₃)₂ + 2 AlF(CH₃)₂. Its own record lists a doubt.", "r²SCAN+rVV10": 3.36, "HSE06-D3(BJ)": 3.09, "rev-vdW-DF2": 2.59, "RPBE": 1.14, "ωB97M-V": 3.38}]}]}